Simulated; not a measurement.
{"material": "amorphous SiO₂/largely crystalline HfO₂ with an oxide layer of 50% Cs and 50% Nb", "family": "dipole layers between amorphous silica and largely crystalline hafnia", "design": {"dopant": "Cs", "codopant": "Nb", "share": 50}, "added_cations_1e14_per_cm2": {"Cs": 3.63, "Nb": 3.63}, "method": "Learned potentials made this structure. NEP89 quenched the two films, and PET-MAD relaxed them, and then, with every mass set to 25 u, melted the middle of the stack at 5000 K, held it at 3200 K for 4.5 ps, cooled it to 1400 K in 9 ps and then to 100 K, and relaxed it. r²SCAN at 500 eV (PAW, Γ point, dipole correction) then relaxed it for up to 12 steps, towards 0.12 eV/Å. Atoms tagged 0 stayed where the potentials put them, and those tagged 2 moved as one body. The undoped stacks' and crystalline oxides' values were calculated beforehand in the DFT code, with the same PAW files. A threshold shift is the vacuum step of a blank, which is the same stack with a layer of HfO₂, less this stack's.", "check_against_measurements": "This method missed its check: for six elements, differences between mean shifts were 0.32 V off, where 0.25 was allowed and predicting no change gives 0.44. That supports a large change's direction, and not its size. The other quantities are unchecked. No measured shift was compared for Cs. No measured shift was compared for Nb.", "limits": "There is no silicon channel, gate metal or fixed charge, and the layer was put at the interface by hand. The potentials have no explicit long-range electrostatics. PET-MAD's energies favour large dipoles more than r²SCAN's do, so it probably exaggerates differences between layers. The slab's free faces can set its gap. The melt's height is fixed by an assumed volume for each oxide, which the added thickness mostly repeats.", "note": "This is one small glass. Its step scatters from glass to glass by 0.6 to 1.2 V, depending on the layer, so only the mean of many is a prediction. A state's shares are as the DFT code divides it among the atoms, and another division would give other shares.", "zero_of_the_shifts": "The blank only adds HfO₂ to HfO₂, which should shift nothing, yet its vacuum step lies 0.26 ± 0.05 V from that of the stack with no layer, for an unknown cause. So the zero of these shifts is unsure by about that much, and those from the blank were mostly more negative than the measured ones.", "threshold_shift_of_all_cells_V": {"mean": -1.12, "standard_error": 0.103, "cells": 126, "mean_from_the_stack_with_no_layer": -0.86}, "r2SCAN": {"vacuum_step_hafnia_less_silica_eV": -0.259, "slab_gap_eV": 3.27, "highest_filled_state_shares": {"O": 0.94, "Si": 0.04, "Hf": 0.01, "Cs": 0.01, "Nb": 0.0}, "lowest_empty_state_shares": {"O": 0.32, "Si": 0.0, "Hf": 0.06, "Cs": 0.0, "Nb": 0.62}, "threshold_shift_V": -1.29, "largest_force_left_eV_per_angstrom": 0.095, "dopants": {"Cs": {"effective_coordination_number": 5.4, "oxygen_bond_angstrom": 3.209, "share_of_its_oxygens_on_Si": 0.43, "share_of_its_oxygens_on_Hf": 0.43}, "Nb": {"effective_coordination_number": 5.03, "oxygen_bond_angstrom": 1.956, "share_of_its_oxygens_on_Si": 0.33, "share_of_its_oxygens_on_Hf": 0.57}}, "Si_O_Si_bridges": 44, "oxygens_on_one_Si": 8, "O_O_bonds": 0}, "structure_from_the_learned_potentials": {"cell_angstrom": [10.5, 10.5, 30.0], "elements": "O O Si O O O O O O O Si O O O Si Si O O Si Si O O Si Si O O Si O Si Si O Si Si Si Si Si O Si Si O Si O Si O O O O O Si O O O O O O Si O O O O O O O Si O O Si O O O O O Hf O O Hf O O O O O Hf Hf Hf O Hf O O O O Hf O O O Hf O O Hf Hf O O O O O O O Hf O O O Hf Hf Hf O O O O O O O O Hf O O O Hf Hf Hf O Hf O Hf O O Hf O O O O Hf Hf Hf O O O O Cs O O Nb O Cs Cs O O O Nb Cs O O Nb O Nb O", "tags": "01011101001011010000100101111100011100000000010100001111011111011111100021121221221111222221221111221121121221112112212122112112122221121122122111111111111111111111", "positions_angstrom": [[8.918, 8.432, 8.24], [2.058, 2.441, 14.858], [9.775, 1.052, 7.006], [8.22, 10.354, 10.064], [8.743, 7.803, 10.785], [5.787, 0.418, 10.878], [4.837, 8.443, 7.838], [9.648, 6.417, 12.914], [6.283, 1.078, 8.454], [0.777, 1.049, 6.419], [5.968, 7.648, 12.927], [5.702, 6.305, 5.41], [0.622, 10.248, 10.599], [4.808, 6.552, 9.816], [7.134, 6.383, 6.282], [1.252, 2.142, 16.334], [3.78, 4.45, 5.155], [2.109, 9.531, 5.294], [1.842, 8.138, 6.136], [5.511, 2.351, 7.808], [7.517, 8.103, 13.142], [2.535, 3.349, 7.108], [4.111, 5.93, 5.805], [7.965, 3.904, 10.264], [6.579, 3.515, 7.585], [9.905, 9.055, 12.801], [0.537, 1.15, 9.802], [3.979, 4.849, 11.603], [8.95, 7.824, 12.412], [8.138, 8.761, 9.628], [4.159, 5.885, 7.429], [8.142, 3.76, 7.308], [2.794, 3.078, 8.678], [1.208, 2.657, 13.495], [2.445, 4.36, 11.313], [10.197, 4.992, 12.324], [8.94, 2.442, 6.707], [2.239, 0.499, 5.992], [9.228, 8.556, 6.65], [8.087, 7.658, 5.88], [5.133, 6.892, 8.272], [8.111, 5.044, 6.282], [3.501, 2.99, 5.844], [4.367, 2.756, 8.877], [4.866, 2.257, 6.334], [10.282, 2.033, 10.951], [2.849, 6.98, 5.487], [6.478, 4.577, 10.332], [3.508, 9.333, 8.167], [3.264, 0.193, 7.273], [6.653, 6.576, 7.824], [2.259, 8.384, 7.704], [6.492, 8.641, 9.718], [1.179, 5.338, 11.677], [2.269, 3.047, 12.282], [5.273, 9.404, 10.537], [0.204, 7.961, 6.192], [2.367, 4.244, 9.701], [7.555, 2.354, 10.462], [6.096, 6.242, 12.145], [5.104, 8.683, 11.963], [1.966, 0.947, 17.242], [8.663, 4.085, 8.818], [7.006, 0.962, 9.94], [3.833, 9.573, 9.758], [8.988, 4.487, 11.37], [5.328, 5.516, 10.951], [1.898, 1.805, 9.19], [0.065, 3.865, 13.465], [9.102, 10.183, 6.397], [2.8, 1.732, 5.061], [9.939, 0.973, 8.626], [10.342, 8.105, 24.512], [5.085, 10.496, 21.061], [8.651, 2.742, 21.078], [6.842, 2.857, 24.514], [8.584, 5.252, 21.341], [1.595, 4.15, 24.886], [3.342, 1.382, 23.125], [5.233, 8.0, 21.015], [10.34, 9.356, 22.928], [3.342, 2.856, 24.512], [5.421, 1.272, 19.426], [10.343, 9.104, 20.812], [10.336, 10.451, 19.272], [8.634, 6.542, 19.786], [8.592, 1.711, 24.939], [3.342, 6.633, 23.126], [6.843, 6.632, 23.126], [8.59, 9.4, 24.886], [8.592, 5.52, 23.414], [8.647, 0.044, 21.3], [10.343, 6.634, 23.123], [1.591, 1.709, 24.937], [3.577, 9.992, 17.331], [7.019, 5.269, 19.262], [3.329, 1.982, 19.453], [10.401, 3.827, 20.825], [3.342, 8.106, 24.513], [5.091, 1.71, 24.938], [3.331, 7.18, 19.732], [3.452, 5.814, 15.542], [10.341, 1.383, 23.126], [1.61, 2.641, 21.062], [7.099, 10.495, 19.277], [5.092, 6.96, 24.938], [5.321, 6.648, 19.389], [6.841, 9.355, 22.93], [10.341, 4.107, 22.932], [7.062, 2.502, 19.143], [6.9, 9.137, 20.788], [8.708, 1.277, 19.695], [6.843, 8.105, 24.513], [1.519, 0.086, 21.256], [1.508, 7.988, 21.142], [5.088, 4.15, 24.887], [8.588, 4.152, 24.888], [1.538, 5.205, 21.315], [6.842, 1.383, 23.126], [5.196, 2.758, 20.877], [8.594, 6.959, 24.939], [5.092, 0.269, 23.413], [8.621, 7.997, 21.216], [4.635, 5.744, 17.659], [3.342, 4.106, 22.928], [3.375, 3.728, 20.789], [6.879, 3.92, 20.747], [1.59, 0.27, 23.411], [5.071, 5.248, 21.077], [5.092, 5.52, 23.414], [5.091, 9.4, 24.887], [8.59, 0.271, 23.413], [6.841, 4.105, 22.93], [1.698, 3.594, 16.985], [3.371, 8.877, 20.85], [1.59, 9.4, 24.884], [2.755, 9.925, 19.214], [10.272, 7.694, 19.283], [3.342, 9.354, 22.929], [10.342, 2.856, 24.514], [1.448, 6.464, 19.67], [1.591, 5.52, 23.414], [1.59, 6.96, 24.938], [2.807, 4.719, 19.165], [6.592, 7.103, 16.266], [8.241, 0.87, 12.738], [8.584, 4.291, 16.494], [10.21, 5.162, 19.342], [7.066, 7.762, 19.248], [4.842, 7.279, 16.181], [4.977, 0.805, 17.526], [5.256, 1.752, 13.702], [2.26, 8.12, 13.2], [1.618, 6.482, 17.556], [4.719, 8.326, 17.906], [10.208, 1.921, 16.165], [1.576, 1.182, 19.632], [9.053, 9.596, 16.235], [10.489, 2.365, 19.269], [5.076, 7.505, 14.196], [2.767, 5.142, 17.163], [0.584, 1.169, 13.351], [9.841, 0.459, 12.135], [3.639, 8.934, 15.706]]}, "structure_after_r2SCAN": {"cell_angstrom": [10.5, 10.5, 30.0], "elements": "O O Si O O O O O O O Si O O O Si Si O O Si Si O O Si Si O O Si O Si Si O Si Si Si Si Si O Si Si O Si O Si O O O O O Si O O O O O O Si O O O O O O O Si O O Si O O O O O Hf O O Hf O O O O O Hf Hf Hf O Hf O O O O Hf O O O Hf O O Hf Hf O O O O O O O Hf O O O Hf Hf Hf O O O O O O O O Hf O O O Hf Hf Hf O Hf O Hf O O Hf O O O O Hf Hf Hf O O O O Cs O O Nb O Cs Cs O O O Nb Cs O O Nb O Nb O", "tags": "01011101001011010000100101111100011100000000010100001111011111011111100021121221221111222221221111221121121221112112212122112112122221121122122111111111111111111111", "positions_angstrom": [[8.918, 8.432, 8.24], [2.004, 3.108, 15.036], [9.775, 1.052, 7.006], [8.215, 10.437, 10.006], [8.856, 7.945, 10.754], [5.806, 0.477, 10.873], [4.837, 8.443, 7.838], [9.662, 6.602, 12.886], [6.283, 1.078, 8.454], [0.777, 1.049, 6.419], [5.966, 7.906, 12.982], [5.702, 6.305, 5.41], [0.663, 10.358, 10.694], [4.834, 6.621, 9.834], [7.134, 6.383, 6.282], [1.342, 3.294, 16.575], [3.78, 4.45, 5.155], [2.109, 9.531, 5.294], [1.842, 8.138, 6.136], [5.511, 2.351, 7.808], [7.542, 8.283, 12.995], [2.535, 3.349, 7.108], [4.111, 5.93, 5.805], [7.962, 4.003, 10.283], [6.579, 3.515, 7.585], [9.972, 9.228, 12.82], [0.53, 1.199, 9.812], [3.95, 4.946, 11.588], [9.014, 8.018, 12.376], [8.154, 8.847, 9.618], [4.159, 5.885, 7.429], [8.142, 3.76, 7.308], [2.794, 3.078, 8.678], [1.206, 2.992, 13.644], [2.421, 4.465, 11.308], [10.197, 5.182, 12.289], [8.94, 2.442, 6.707], [2.239, 0.499, 5.992], [9.228, 8.556, 6.65], [8.087, 7.658, 5.88], [5.133, 6.892, 8.272], [8.111, 5.044, 6.282], [3.501, 2.99, 5.844], [4.367, 2.756, 8.877], [4.866, 2.257, 6.334], [10.304, 2.125, 10.949], [2.849, 6.98, 5.487], [6.526, 4.759, 10.469], [3.508, 9.333, 8.167], [3.264, 0.193, 7.273], [6.653, 6.576, 7.824], [2.259, 8.384, 7.704], [6.512, 8.685, 9.735], [1.166, 5.481, 11.601], [2.221, 3.229, 12.36], [5.282, 9.474, 10.51], [0.204, 7.961, 6.192], [2.36, 4.241, 9.702], [7.504, 2.457, 10.462], [5.888, 6.404, 12.358], [5.043, 8.787, 11.933], [2.112, 2.223, 17.585], [8.663, 4.085, 8.818], [7.015, 1.037, 9.942], [3.843, 9.629, 9.734], [9.014, 4.614, 11.341], [5.314, 5.654, 11.054], [1.891, 1.81, 9.166], [0.01, 4.112, 13.475], [9.102, 10.183, 6.397], [2.8, 1.732, 5.061], [9.939, 0.973, 8.626], [10.533, 9.502, 24.742], [5.284, 11.873, 21.308], [8.836, 4.126, 21.294], [7.032, 4.254, 24.744], [8.755, 6.632, 21.574], [1.785, 5.547, 25.116], [3.532, 2.779, 23.355], [5.422, 9.367, 21.212], [10.531, 10.753, 23.158], [3.533, 4.252, 24.742], [5.589, 2.64, 19.678], [10.523, 10.479, 21.048], [10.528, 11.822, 19.519], [8.806, 7.921, 20.032], [8.783, 3.108, 25.169], [3.532, 8.03, 23.357], [7.034, 8.029, 23.356], [8.781, 10.797, 25.116], [8.783, 6.916, 23.644], [8.839, 1.43, 21.526], [10.534, 8.031, 23.353], [1.782, 3.106, 25.167], [3.8, 11.265, 17.535], [7.192, 6.652, 19.49], [3.531, 3.374, 19.679], [10.6, 5.194, 21.067], [3.533, 9.503, 24.744], [5.282, 3.106, 25.168], [3.503, 8.522, 19.96], [3.502, 7.142, 15.796], [10.532, 2.78, 23.356], [1.811, 4.002, 21.305], [7.288, 11.878, 19.516], [5.283, 8.356, 25.168], [5.497, 8.029, 19.573], [7.032, 10.752, 23.16], [10.532, 5.504, 23.162], [7.222, 3.881, 19.378], [7.082, 10.516, 21.021], [8.899, 2.666, 19.926], [7.034, 9.502, 24.743], [1.742, 1.442, 21.47], [1.68, 9.35, 21.359], [5.278, 5.547, 25.117], [8.779, 5.549, 25.118], [1.743, 6.573, 21.529], [7.033, 2.78, 23.356], [5.382, 4.12, 21.141], [8.785, 8.356, 25.169], [5.282, 1.666, 23.643], [8.8, 9.374, 21.453], [4.794, 7.068, 17.844], [3.532, 5.503, 23.158], [3.567, 5.107, 21.03], [7.052, 5.299, 20.979], [1.781, 1.667, 23.641], [5.237, 6.618, 21.282], [5.282, 6.917, 23.644], [5.282, 10.797, 25.117], [8.781, 1.668, 23.643], [7.032, 5.502, 23.16], [1.915, 4.811, 16.946], [3.546, 10.224, 21.096], [1.781, 10.797, 25.114], [3.035, 11.279, 19.449], [10.439, 9.072, 19.503], [3.533, 10.751, 23.159], [10.533, 4.253, 24.744], [1.621, 7.828, 19.882], [1.782, 6.917, 23.644], [1.781, 8.356, 25.168], [2.955, 6.026, 19.353], [6.786, 8.515, 16.456], [8.351, 1.003, 12.728], [8.753, 5.526, 16.851], [10.379, 6.526, 19.588], [7.257, 9.156, 19.457], [5.03, 8.53, 16.358], [5.146, 2.092, 17.775], [5.553, 1.427, 13.751], [2.33, 8.468, 13.443], [1.722, 7.749, 17.769], [4.87, 9.618, 18.113], [10.279, 3.116, 16.563], [1.789, 2.549, 19.86], [9.118, 10.706, 16.893], [10.705, 3.743, 19.508], [5.276, 8.185, 14.352], [2.884, 6.402, 17.384], [0.644, 1.464, 13.576], [10.004, 0.658, 12.273], [4.057, 10.232, 15.813]]}, "run_times": ["melt and quench of 2 cells with the learned potential PET-MAD, 64 runs (164 atoms): 2,175 to 7,073 s each on 4 vCPUs (AMD EPYC, Intel Xeon).", "r²SCAN relaxation, 127 runs (164 atoms): 113 to 1,420 s each on 16 vCPUs (AMD EPYC, Intel Xeon).", "HSE06 single point, 4 runs (164 atoms): 481 to 994 s each on 16 vCPUs (AMD EPYC, Intel Xeon)."]}